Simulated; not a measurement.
{"title": "The residual resistivity of CuAl (space group C2/m) with Al on sites of Cu, 12.0 for each 100 of all its sites, which is 24% of its Cu sites", "composition, at.%": {"Al": 62.0, "Cu": 38.0}, "the perfect crystal": "CuAl (space group C2/m), C2/m (12)", "series": ["The residual resistivity of CuAl (space group C2/m) with Al on sites of Cu", "The residual resistivity of CuAl (space group C2/m) with defects, about 12 for each 100 of all the crystal's sites", "The residual resistivity of aluminides with Al on sites of the other element, about 12 for each 100 of all the crystal's sites"], "method": "The Kubo–Greenwood formula, summed by our own script on the levels and velocities of plane-wave PAW DFT in VASP 6.6.1, in r²SCAN, PBEsol and LDA, all on structures that PBEsol relaxed at 400 eV on 2×2×2 k-points. Each method has one self-consistent run on each cell, on 8 other inequivalent k-points, at 400 eV, with a Gaussian smearing of 0.1 eV and the PBE PAW datasets Al and Cu. The runs have no spin, and no moments were tried. A periodic cell conducts perfectly by itself, so each one's conductivity, as a mean over directions, was summed with an added scattering rate η of 0.1 to 0.5 eV (a Lorentzian's half width), and fitted to 1/(ρ + aη) + cη. The result is the cells' mean ρ, and the extrapolation is our own. The atoms are at rest, so it leaves out phonons, as well as grain boundaries, surfaces, spin–orbit coupling and localisation beyond the cell.", "structures found by": "Three supercells of different shapes each had 100 Al and 100 Cu sites. In each, 24 random Cu atoms were replaced by Al. Each cell was shaken and relaxed on the learned potential PET-MAD, and PBEsol then relaxed its atoms and its cell. The disorder is frozen in, and wasn't annealed. We didn't calculate whether the crystal would hold so much, or would hold it in this form, so a real film may instead have other defects, clusters or a second phase.", "our tests": "We compared about 680 of our results with about 3 defects for each 100 sites, in PBEsol, with the dilute limit by another method and program, which they needn't match exactly. In hosts with ample carriers, about 530 defects with no spin gave a median of 0.99 times that limit, with four fifths between 0.78 and 1.22 times, and all between 0.3 and 2.5. Another 70 weak scatterers, whose limit is under 5 µΩ·cm, gave 0.8 to 2.3 times, and 34 that were run with spin 0.2 to 1.9. In semimetals and other hosts with few carriers, 46 gave 0.1 to 3.3 times. That leaves out the cases that we call unresolved and ten whose guests lay in another place, and no larger amount was compared. The functionals share these errors, so their spread is no bound on them.", "lab check": "This method narrowly passed its lab check on crystals. r²SCAN (or PBEsol, for three with moments) was off by a factor of 1.32 on average, where our limit for passing is 1.35, against the measured residual resistivities of 21 crystals with 2 to 26% of vacancies or solutes. It gave 0.6 to 1.3 times the measured value, but 3.5 times for one nitride whose perfect crystal is unstable. It put in the right order all ten pairs that differ only in amount, and whose measured values differ by over 20%. None had interstitials or exchanged atoms, and none was of NiAl, TiN, Ru, Mo, Rh or Ir.", "results": {"r²SCAN": {"the residual resistivity, in µΩ·cm": 47.9, "the same from each cell alone, µΩ·cm": [47.8, 47.1, 48.7], "the same from η of 0.2 to 0.6 eV, µΩ·cm": 51.7, "the same for the perfect crystal, which should give zero, µΩ·cm": 1.0, "states at the Fermi level, per eV and atom": 0.26, "the perfect crystal's states there": 0.17}, "PBEsol": {"the residual resistivity, in µΩ·cm": 42.5, "the same from each cell alone, µΩ·cm": [41.6, 40.7, 45.1], "the same from η of 0.2 to 0.6 eV, µΩ·cm": 45.7, "the same for the perfect crystal, which should give zero, µΩ·cm": 1.1, "states at the Fermi level, per eV and atom": 0.29, "the perfect crystal's states there": 0.19}, "LDA": {"the residual resistivity, in µΩ·cm": 41.0, "the same from each cell alone, µΩ·cm": [40.0, 39.0, 43.9], "the same from η of 0.2 to 0.6 eV, µΩ·cm": 44.0, "the same for the perfect crystal, which should give zero, µΩ·cm": 1.1, "states at the Fermi level, per eV and atom": 0.3, "the perfect crystal's states there": 0.19}}, "the methods' range, as % of their mean": 16, "the resistivity over the number of defects for each 100 of all the sites, µΩ·cm": {"r²SCAN": 4.0, "PBEsol": 3.5, "LDA": 3.4}, "each element's rough share of the states at the Fermi level within the atoms' spheres, in r²SCAN, %": {"Al": 39, "Cu": 61}, "the relaxed cells, in PBEsol": {"density, g/cm³": 4.67, "the perfect crystal's density, g/cm³": 5.52, "swelling over the perfect crystal with as many sites, % by volume (unsure by 0.5 points or more)": 6.7, "the largest principal strain of any cell against the perfect crystal, at equal volumes, % (unsure by up to 2 points)": 1.8, "rms move of the atoms from their sites, Å": 0.2, "shortest and typical distance from an atom of the first element to the nearest of the second, Å": {"Cu–Cu": [2.47, 2.59], "Cu–Al": [2.34, 2.45], "Al–Al": [2.48, 2.66]}}, "the first cell": {"vectors, Å": [[-1.951, 6.23, 11.539], [4.073, 12.389, -5.74], [-14.303, 2.012, -5.656]], "atoms, Å": [["Al", -8.04, 16.52, 3.08], ["Al", -10.08, 10.3, -8.67], ["Al", -4.06, 16.52, 3.24], ["Al", -9.49, 10.29, -5.6], ["Al", -4.72, 16.57, 0.08], ["Al", -12.2, 16.57, 0.13], ["Al", -9.93, 16.52, 1.42], ["Al", -11.98, 10.23, -6.98], ["Al", -2.24, 16.77, 1.23], ["Al", -4.1, 12.48, -2.86], ["Al", -8.16, 12.46, -3.08], ["Al", 0.14, 12.38, -2.63], ["Al", -7.54, 12.53, 0.22], ["Al", -0.62, 12.32, -5.57], ["Al", -2.09, 12.44, -1.28], ["Al", -8.1, 12.45, 3.06], ["Al", -12.1, 12.3, 2.87], ["Al", -4.03, 12.52, 3.06], ["Al", -9.72, 6.16, -5.67], ["Al", -4.72, 12.54, 0.05], ["Al", -1.97, 14.53, 2.95], ["Al", -6.06, 14.5, 2.77], ["Al", 2.03, 14.51, 3.06], ["Al", -3.57, 8.38, -5.77], ["Al", 1.45, 14.54, -0.16], ["Al", -10.36, 16.5, -4.47], ["Al", -4.06, 8.2, -2.84], ["Al", -8.17, 8.22, -3.08], ["Al", 0.0, 8.37, -2.77], ["Al", -8.0, 8.14, 0.11], ["Al", -2.44, 14.62, 5.78], ["Al", -8.15, 8.15, 3.03], ["Al", -12.22, 8.21, 2.77], ["Al", -4.01, 8.2, 3.17], ["Al", -11.7, 8.25, 5.84], ["Al", -4.3, 8.16, 0.05], ["Al", 2.19, 10.37, -2.99], ["Al", -1.96, 10.36, -3.19], ["Al", -8.16, 12.45, -8.26], ["Al", -1.37, 10.36, 0.19], ["Al", -10.66, 18.71, 0.07], ["Al", -3.81, 10.35, -1.29], ["Al", -1.93, 10.35, 2.99], ["Al", -6.08, 10.36, 2.86], ["Al", -12.16, 12.39, -2.39], ["Al", -5.48, 10.27, 5.63], ["Al", 1.37, 10.41, -0.33], ["Al", -6.12, 10.12, 0.11], ["Al", -3.89, 10.39, 1.41], ["Al", -3.98, 3.95, -3.07], ["Al", -8.14, 4.04, -3.14], ["Al", -1.97, 10.26, 8.97], ["Al", -7.57, 4.02, 0.1], ["Al", -2.59, 10.24, 5.71], ["Al", -9.99, 4.09, -1.26], ["Al", -0.13, 10.27, 7.02], ["Al", -10.13, 14.42, -2.71], ["Al", 0.0, 12.43, 2.74], ["Al", -6.08, 14.4, -2.41], ["Al", 0.67, 12.4, 5.63], ["Al", -6.72, 14.3, -5.71], ["Al", -12.11, 14.38, -4.35], ["Al", -14.03, 14.37, 2.95], ["Al", -1.99, 6.22, -2.96], ["Al", -10.12, 14.37, 3.3], ["Al", -1.59, 6.08, 0.05], ["Al", -10.69, 14.31, 0.09], ["Al", -4.0, 12.47, 5.77], ["Al", -1.78, 12.41, 7.13], ["Al", -3.99, 5.86, -1.24], ["Al", -4.03, 16.53, -2.68], ["Al", -8.18, 16.53, -2.82], ["Al", -3.98, 4.08, 3.24], ["Al", -7.5, 16.55, 0.08], ["Al", -4.89, 4.04, 0.58], ["Al", -10.12, 4.11, 1.49], ["Al", -2.02, 6.17, 2.9], ["Al", -6.16, 6.15, 2.75], ["Al", -12.29, 8.14, -2.54], ["Al", -5.13, 6.19, 5.25], ["Al", -12.78, 8.04, -5.67], ["Al", -6.21, 6.29, 0.09], ["Al", -2.08, 18.63, 3.13], ["Al", -6.07, 18.59, 2.8], ["Al", -1.96, 6.21, 8.88], ["Al", -3.56, 12.39, -5.7], ["Al", -2.42, 6.2, 5.83], ["Al", -10.2, 10.37, -2.81], ["Al", 0.04, 8.25, 2.8], ["Al", -6.15, 10.27, -2.75], ["Al", -13.66, 10.19, 0.03], ["Al", -6.65, 10.27, -5.66], ["Al", -0.04, 8.13, -0.02], ["Al", -12.14, 10.39, -4.34], ["Al", -8.27, 10.36, -1.25], ["Al", -14.21, 10.22, 3.01], ["Al", -3.96, 8.19, 8.39], ["Al", -10.25, 10.25, 3.36], ["Al", -1.34, 2.07, 0.03], ["Al", -10.85, 10.29, 0.1], ["Al", -3.86, 2.16, -1.09], ["Al", -8.43, 10.35, 1.48], ["Al", -1.95, 2.08, 2.86], ["Al", -2.05, 14.55, -3.09], ["Al", -12.32, 4.09, -2.66], ["Al", -1.35, 14.52, 0.18], ["Al", -12.79, 4.08, -5.66], ["Al", -10.19, 6.21, -2.87], ["Al", 0.01, 4.14, 2.61], ["Al", -6.28, 6.1, -2.68], ["Al", -13.6, 6.23, -0.04], ["Al", -8.83, 12.36, 5.8], ["Al", -4.39, 6.14, -4.52], ["Al", -14.23, 6.19, 2.99], ["Al", 0.09, 16.62, 2.75], ["Al", -10.14, 6.23, 3.38], ["Al", 0.54, 16.67, 5.71], ["Al", -10.74, 6.31, 0.04], ["Al", -6.11, 14.37, -8.61], ["Al", -10.18, 14.45, -8.81], ["Al", -6.19, 2.07, -2.58], ["Al", -9.5, 14.36, -5.84], ["Al", -8.85, 8.26, 5.84], ["Al", -6.32, 8.03, 6.89], ["Cu", -4.21, 10.36, -7.05], ["Cu", -8.14, 12.31, -5.67], ["Cu", -6.02, 12.35, -4.28], ["Cu", -9.86, 12.32, -1.14], ["Cu", 1.86, 12.44, -4.47], ["Cu", -12.22, 12.34, 0.21], ["Cu", -10.03, 12.33, 1.55], ["Cu", -6.1, 12.45, 4.44], ["Cu", -12.03, 6.1, -7.01], ["Cu", -2.2, 12.46, 1.36], ["Cu", -6.1, 14.54, 0.17], ["Cu", -3.89, 14.59, 1.47], ["Cu", -0.02, 14.53, 4.42], ["Cu", -7.86, 14.44, 4.61], ["Cu", -8.18, 8.21, -5.65], ["Cu", -6.02, 8.15, -4.3], ["Cu", -2.08, 8.32, -1.39], ["Cu", -10.04, 8.3, -1.36], ["Cu", -0.01, 14.45, 7.12], ["Cu", -12.21, 8.24, 0.12], ["Cu", -10.1, 8.27, 1.58], ["Cu", -6.16, 8.26, 4.36], ["Cu", -14.0, 8.27, 4.54], ["Cu", -2.14, 8.25, 1.41], ["Cu", -2.05, 10.34, -5.72], ["Cu", 0.2, 10.33, -4.36], ["Cu", -10.3, 12.29, -7.05], ["Cu", -8.35, 18.55, 1.45], ["Cu", -0.02, 10.31, 4.43], ["Cu", -7.95, 10.3, 4.54], ["Cu", -10.48, 12.42, -4.42], ["Cu", -10.21, 10.31, 5.88], ["Cu", -7.97, 10.27, 7.16], ["Cu", -2.18, 4.07, -1.43], ["Cu", 0.06, 12.46, 0.01], ["Cu", -8.25, 14.47, -1.23], ["Cu", -1.79, 12.44, 4.52], ["Cu", -4.43, 14.47, -4.37], ["Cu", -10.31, 8.25, -7.01], ["Cu", -8.37, 14.52, 1.49], ["Cu", -12.16, 4.11, 0.06], ["Cu", -2.07, 16.48, -1.31], ["Cu", -10.03, 16.51, -1.15], ["Cu", -2.32, 4.06, 1.29], ["Cu", -4.01, 6.15, 1.47], ["Cu", -0.1, 6.19, 4.35], ["Cu", -7.8, 6.22, 4.75], ["Cu", -10.49, 8.29, -4.35], ["Cu", -6.13, 18.61, 0.2], ["Cu", -8.05, 6.23, 7.33], ["Cu", -4.11, 6.33, 10.13], ["Cu", -5.89, 12.34, -6.98], ["Cu", -14.45, 8.19, 1.41], ["Cu", -1.74, 8.24, 4.49], ["Cu", -4.27, 10.33, -4.36], ["Cu", -3.99, 8.24, 5.79], ["Cu", -1.81, 8.29, 7.17], ["Cu", -12.37, 10.31, 4.54], ["Cu", -2.08, 14.36, -5.67], ["Cu", 0.13, 14.36, -4.25], ["Cu", -10.27, 16.49, -7.03], ["Cu", -3.72, 14.49, -1.17], ["Cu", -10.45, 4.09, -4.33], ["Cu", -0.01, 4.1, 0.01], ["Cu", -12.14, 6.11, -4.27], ["Cu", -8.33, 6.06, -1.31], ["Cu", -1.7, 4.15, 4.46], ["Cu", -3.99, 4.17, 5.87], ["Cu", -1.84, 4.1, 7.17], ["Cu", -8.27, 18.58, -1.24], ["Cu", -1.74, 16.6, 4.5], ["Cu", -8.47, 6.08, 1.43], ["Cu", -1.94, 6.25, 11.5], ["Cu", -12.13, 2.04, -4.29], ["Cu", -4.25, 14.46, -7.06], ["Cu", 2.41, 12.44, -1.29]]}, "run_times": ["relaxations with the learned potential PET-MAD, and not DFT, 4 runs (200 atoms): 27 to 52 s each on 4 vCPUs (Intel Xeon).", "PBEsol relaxation, in VASP, 8 runs (200 atoms): 1,139 to 11,375 s each on 32 vCPUs (AMD EPYC, Intel Xeon).", "r²SCAN single point with optical matrix elements, in VASP, 6 runs (200 atoms): 1,593 to 3,278 s each on 32 vCPUs (AMD EPYC, Intel Xeon).", "PBEsol single point with optical matrix elements, in VASP, 6 runs (200 atoms): 1,273 to 2,183 s each on 32 vCPUs (AMD EPYC, Intel Xeon).", "LDA single point with optical matrix elements, in VASP, 6 runs (200 atoms): 914 to 2,407 s each on 32 vCPUs (AMD EPYC)."]}